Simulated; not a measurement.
{"formula": "Tl2GeSe3", "space_group": "P-1", "property": "point defect", "of": {"defect": "Se vacancy", "site": ["Se", "2i", 0.2357, 0.7755, 0.0794]}, "method": {"name": "DD-RSH-CAM supercell at one k-point, with the atoms held where r²SCAN+rVV10 left them after a search in PBEsol, and corrected for its size", "program": "VASP 6.6.1, with our DFT code for the band gap and the permittivities, our DFT code for the step to the valence-band top, and pydefect 0.10.1 for the correction", "known_error": "Seven anion vacancies' levels were 0.2 eV from measured ones on average. Any check of this hybrid's levels against measurement, here or in the notes, used r²SCAN's step from the supercell's highest filled level to the valence-band top. None was repeated with the hybrid's own step, which is used here. That step is calculated in our DFT code, and is taken to be the same in VASP."}, "notes": ["The remaining notes are on the crystal's structure and ground state.", "The gap in r²SCAN+rVV10 is typically 20 to 30% too narrow, by our tests."], "caution": "Some of these results are doubtful; see the notes after them.", "values": {"host_band_gap_eV": 1.74, "stable_charges": [2, 0], "further_charges_may_be_stable": true, "transition_levels": [{"charges": "+2/0", "above_valence_band_eV": 0.24, "below_conduction_band_eV": 1.49}]}, "structure": {"cell": {"a": 6.893, "b": 6.885, "c": 8.728, "alpha": 91.09, "beta": 110.97, "gamma": 113.61}, "sites": [["Tl", "2i", 0.1126, 0.4422, 0.3322], ["Tl", "2i", 0.2503, 0.1778, 0.8938], ["Ge", "2i", 0.4318, 0.0483, 0.3126], ["Se", "2i", 0.2245, 0.9656, 0.4932], ["Se", "2i", 0.2357, 0.7755, 0.0794], ["Se", "2i", 0.4842, 0.6025, 0.7353]], "relaxed_in": "r²SCAN+rVV10", "starting_structure": "a calculated one from the Materials Project"}, "ground_state": {"method": "r²SCAN+rVV10", "program": "our DFT code", "energy_above_hull_meV_per_atom": 0, "magnetic_order": "none"}, "notes_on_the_results": {"notes": ["From another starting structure this defect rearranged the whole cell, so a lower form exists, its energies are upper limits, and its levels may be wrong.", "Charges from +2 to 0 were calculated, in a supercell of 48 atoms whose images lie 11.2 Å apart. There, at one mean-value k-point, away from Γ, VASP relaxed seven defect structures with PBEsol, and then, with r²SCAN+rVV10, the best at each charge that the defect held. A relaxation stops, often at its first step in the second functional, once it is predicted to gain under 4 meV more in the first or 8 meV in the second, and that gain is counted. One that runs out of steps may have up to 50 meV left. The size correction (after Kumagai and Oba) uses a static permittivity of 15 to 28 by axis. Of three sites it is on the one that is lowest at a charge of +2, by 0.01 and 0.52 eV in PBEsol. Its other charges were started only there, and on another site its levels may differ.", "VASP then ran DD-RSH-CAM on three of the defect's structures and on the perfect cell, with the atoms held. Those are the states that were stable in r²SCAN or might become so, and the hybrid hasn't tested any other charge. The valence-band top is the perfect cell's highest level, moved by DD-RSH-CAM's own step from its k-point to the true top, and the gap of 1.7 eV is DD-RSH-CAM's by our DFT code. These values leave out spin–orbit coupling, which narrows the ground state's gap by 0.04 eV. The step from the perfect cell's highest filled level to the valence-band top is 0.34 eV, by two DD-RSH-CAM runs in our DFT code on r²SCAN+rVV10's structures: the perfect supercell at its one k-point, and the crystal's own cell on a k-mesh. Having only one k-point shifts that level, usually downwards through the exact exchange, and counting the step from it cancels that error. DD-RSH-CAM's share of exact exchange falls from 100% at short range to 12% at long range, which is the inverse of the crystal's electronic permittivity, and is half way between at 0.4 Å.", "As the Fermi level rises through the gap, the defect's charge goes from +2 to 0. (+2/0) lies 0.24 eV above the valence-band top and 1.49 eV below the conduction-band bottom. It takes more than one electron at once, but there the charge +1 lies 0.04 eV higher, so near that a negative U isn't shown. No negative state was found to be stable in the gap.", "Counting from the valence-band top, the study from r²SCAN+rVV10's energies, in HSE06's gap of 1.6 eV, has (+2/0) at 0.04 eV. That puts (+2/0) 1.55 eV below HSE06's conduction-band bottom.", "At a charge of +2, its nearest Ge (at first 2.31 Å away) moves about 0.65 Å outwards. At a charge of 0, its nearest Ge (at first 2.31 Å away) moves about 0.45 Å inwards.", "No run was made at a negative charge, since the search stops where PBEsol shows no level of the defect's own for more electrons, so such a state isn't ruled out. That near the valence-band top, and at so high a charge, (+2/0) may not lie in the gap at all, given the error of the correction for the cell's size.", "The remark that a lower form exists rests on a run at a charge of −2, beyond the charges that were calculated here. So a further charge may be stable, but that doesn't show a lower form at any of these."]}, "run_times": {"this_property": ["Our DFT code, r²SCAN DFPT permittivity and Born charges with their ground state (12 atoms, 80 k-points, 180-point k-mesh for the density and further k-points of its own for the field's response): 4.5 min on 16 vCPUs (Intel Xeon).", "Our DFT code, RPA@r²SCAN dielectric matrix at one q-point with its ground state (12 atoms, 2 k-points, 1,451 empty bands, 150 eV screening cutoff): 73 s on 16 vCPUs (Intel Xeon).", "Our DFT code, DD-RSH-CAM single point (12 atoms, 48 k-points): 2.7 min on 32 vCPUs (Intel Xeon).", "Our DFT code, DD-RSH-CAM's screened stand-in single point with band energies (12 atoms, 48 k-points, bands at 5 k-points): 5.2 min on 32 vCPUs (Intel Xeon).", "Our DFT code, r²SCAN single point (12 atoms, 36 k-points): 15 s on 4 vCPUs (AMD EPYC).", "Our DFT code, r²SCAN single point (12 atoms, 120 k-points): 12 s on 16 vCPUs (AMD EPYC).", "Our DFT code, r²SCAN single point with band energies, 3 runs (12 atoms, 36 k-points): from 11 s (bands at 75 k-points) to 15 s (bands at 106 k-points) on 16 vCPUs (AMD EPYC), summing to 39 s.", "Our DFT code, HSE06 single point with band energies (12 atoms, 48 k-points, bands at 5 k-points): 2.6 min on 32 vCPUs (Intel Xeon).", "Our DFT code, r²SCAN single point with band energies (12 atoms, 60 k-points, bands at 4 k-points): 34 s on 4 vCPUs (Intel Xeon).", "Our DFT code, r²SCAN DFPT Γ-point phonons, permittivity and Born charges with their ground state (12 atoms, 80 k-points, 180-point k-mesh for the density and further k-points of its own for the field's response): 2.4 min on 16 vCPUs (AMD EPYC).", "Our DFT code, r²SCAN DFPT Γ-point phonons with their ground state (12 atoms, 280 k-points): 3.2 min on 16 vCPUs (AMD EPYC).", "pydefect, finite-size charge corrections, 10 runs: 2 to 4 s each on 4 vCPUs, summing to 27 s.", "Our DFT code, DD-RSH-CAM single point of the perfect supercell for the step to the valence-band top (48 atoms, 1 k-point): 33 s on 16 vCPUs (Intel Xeon).", "Our DFT code, DD-RSH-CAM single point with band edges for the step to the valence-band top (12 atoms, 80 k-points): 48 s on 16 vCPUs (Intel Xeon).", "Its runs, timed or not, include those on the perfect crystal, and the semilocal search for the defect's structures."]}}